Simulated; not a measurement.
{"formula": "As2S3", "space_group": "P-1", "property": "Seebeck coefficient against doping and temperature", "of": {"carriers": "holes"}, "method": {"name": "Boltzmann equation at a constant relaxation time, on r²SCAN's bands with spin–orbit coupling and without rVV10", "program": "The DFT code and BoltzTraP2 26.3.1", "known_error": "In our only tests with gaps over 1 eV in r²SCAN, on three oxides and TiCoSb, whose gaps reach 2.2 eV, it fell short of all 14 measured coefficients, typically by a third. Our checks add no k-points between the lines that a note describes, so a value can occasionally be off by several times what they show, above all where many bands cross near an edge, as in a supercell."}, "notes": ["Each mass is that of one parabolic band with as many holes and the same conductivity or Seebeck coefficient.", "The values without an axis are for grains of all orientations side by side. In so low a symmetry the axes are the conductivity's principal ones, which are found anew at each doping and temperature.", "While one sign of carrier conducts, the coefficient depends on how the relaxation time changes with energy, and not on its length. The second set of values has scattering in proportion to the density of states, which in doped crystals missed measurements by more, nearly always falling short, and sometimes had the wrong sign.", "The highest power factor is sought among the dopings of 10¹⁷ to 10²¹ per cm³ that give the coefficient the carriers' own sign, and leave the Fermi level within 0.5 eV of the gap.", "Doping only moves the Fermi level in the static crystal's bands, which is crude at 10²¹ per cm³. Phonon drag and polarons are left out, and whether the crystal can be so doped or so heated isn't calculated.", "The remaining notes are on the crystal's structure and ground state.", "A real form can lie above another if it is made at high pressure or temperature. DFT can also misrank two forms, as r²SCAN puts rutile above anatase, and hcp Co above bcc.", "The gap in r²SCAN+rVV10 is typically 20 to 30% too narrow, by our tests."], "structure": {"cell": {"a": 5.759, "b": 8.807, "c": 10.266, "alpha": 77.9, "beta": 76.19, "gamma": 89.85}, "sites": [["As", "2i", 0.0648, 0.1369, 0.3318], ["As", "2i", 0.1881, 0.8271, 0.1626], ["As", "2i", 0.3766, 0.6764, 0.8339], ["As", "2i", 0.3911, 0.3616, 0.6723], ["S", "2i", 0.0543, 0.2759, 0.6262], ["S", "2i", 0.0985, 0.0804, 0.1213], ["S", "2i", 0.2475, 0.4236, 0.881], ["S", "2i", 0.2427, 0.3802, 0.2523], ["S", "2i", 0.311, 0.7761, 0.6228], ["S", "2i", 0.4986, 0.1182, 0.7556]], "relaxed_in": "r²SCAN+rVV10", "starting_structure": "a measured one from the Crystallography Open Database"}, "values": {"net_doping_per_cm3": [1e+18, 1e+19, 1e+20, 1e+21], "seebeck_coefficient_microvolt_per_K": {"300 K": [548, 350, 162, 40], "600 K": [632, 434, 240, 81], "900 K": [684, 486, 291, 115]}, "seebeck_coefficient_with_scattering_by_density_of_states_microvolt_per_K": {"300 K": [509, 312, 125, -5], "600 K": [580, 382, 187, 17], "900 K": [625, 427, 230, 48]}, "seebeck_coefficient_by_axis_microvolt_per_K": {"best conducting": {"300 K": [542, 344, 156, 39], "600 K": [620, 422, 228, 89], "900 K": [676, 478, 284, 128]}, "second": {"300 K": [550, 352, 165, 37], "600 K": [643, 445, 251, 67], "900 K": [692, 493, 295, 94]}, "third": {"300 K": [567, 369, 178, 48], "600 K": [649, 451, 255, 83], "900 K": [696, 498, 301, 117]}}, "conductivity_over_relaxation_time_1e18_per_ohm_m_s": {"300 K": [0.021, 0.21, 2.1, 15], "600 K": [0.019, 0.19, 1.8, 13], "900 K": [0.015, 0.15, 1.5, 11]}, "conductivity_over_relaxation_time_by_axis_1e18_per_ohm_m_s": {"best conducting": {"300 K": [0.036, 0.36, 3.4, 22], "600 K": [0.03, 0.29, 2.8, 19], "900 K": [0.023, 0.23, 2.2, 17]}, "second": {"300 K": [0.019, 0.19, 1.9, 15], "600 K": [0.018, 0.18, 1.8, 13], "900 K": [0.015, 0.15, 1.5, 11]}, "third": {"300 K": [0.0089, 0.09, 0.95, 8.9], "600 K": [0.0092, 0.092, 0.92, 7.6], "900 K": [0.0079, 0.079, 0.78, 6.3]}}, "undoped_seebeck_coefficient_microvolt_per_K": {"900 K": null}, "undoped_seebeck_coefficient_with_scattering_by_density_of_states_microvolt_per_K": {"900 K": 324}, "undoped_seebeck_coefficient_by_axis_microvolt_per_K": {"best conducting": {"900 K": -53}, "second": {"900 K": 136}, "third": {"900 K": -194}}, "undoped_conductivity_over_relaxation_time_1e18_per_ohm_m_s": {"900 K": 2.4e-05}, "undoped_conductivity_over_relaxation_time_by_axis_1e18_per_ohm_m_s": {"best conducting": {"900 K": 3.5e-05}, "second": {"900 K": 2.1e-05}, "third": {"900 K": 1.6e-05}}, "undoped_carriers_of_each_sign_per_cm3": {"900 K": 780000000000000.0}, "fermi_level_below_the_valence_band_top_eV": {"300 K": [-0.1, -0.04, 0.03, 0.21], "600 K": [-0.26, -0.14, -0.01, 0.18], "900 K": [-0.45, -0.27, -0.08, 0.15]}, "conductivity_mass_in_electron_masses": {"300 K": [1.3, 1.3, 1.3, 1.8], "600 K": [1.5, 1.5, 1.5, 2.1], "900 K": [1.8, 1.8, 1.9, 2.5]}, "seebeck_mass_in_electron_masses": {"300 K": [1.5, 1.5, 1.5, 1.3], "600 K": [1.5, 1.5, 1.5, 1.4], "900 K": [1.5, 1.5, 1.5, 1.4]}, "highest_power_factor_over_relaxation_time_1e10_W_per_m_K2_s": {"300 K": 5.6, "600 K": 12, "900 K": 17}, "doping_at_that_power_factor_per_cm3": {"300 K": 1e+20, "600 K": 3e+20, "900 K": 4e+20}, "seebeck_coefficient_at_that_power_factor_microvolt_per_K": {"300 K": 146, "600 K": 160, "900 K": 172}, "gap_of_these_bands_eV": 2.05}, "ground_state": {"method": "r²SCAN+rVV10", "program": "dft", "energy_above_hull_meV_per_atom": 6, "magnetic_order": "none"}, "notes_on_the_results": {"notes": ["The bands have a gap of 2.05 eV, against a gap of 2.05 eV without spin–orbit coupling.", "Within 0.3 eV of their top, the valence bands have maxima at Γ (one valley) and at a point near k = (−0.33, 0.02, 0.25) (2 valleys, 0.30 eV lower). Here k is in the reciprocal axes of the conventional cell. Valleys with a barrier of under 15 meV between them count as one. Where two bands cross, the interpolation can make the crossing look like a valley.", "The sums count the calculated bands' states within 1.2 eV of the band edges, with BoltzTraP2's limit on the Fermi function's argument (fd._FD_XMAX) set to 60. For the second set, our script finds the mean squared velocity at each energy in bins of 0.005 meV, on up to eight randomly shifted k-meshes.", "BoltzTraP2 interpolated the bands from 1,144 k-points that symmetry leaves distinct, and misses further points near the edges by about 1 meV. The crystal's lattice planes lie up to 9.7 Å apart, so each k-point near a band edge was put on a line of 12 across the zone, at right angles to those planes. As a check, the sums were repeated with lines of half as many, and with a Fourier series that is smoother from one line to the next, each time with other random shifts. That changes the given tables of Seebeck coefficients and conductivities by 5% or less, with a coefficient's size taken as at least 86 μV/K and at most 500. Any that it changes by over 5%, or doesn't give, is null, as is an axis's coefficient wherever its conductivity is. So is any mass or power factor that rests on one, or itself changes by over 10%, or whose best doping isn't settled.", "The undoped values hang on the gap, and the coefficient above all on the assumption that electrons and holes have the same relaxation time. At 900 K they hold only for a perfect crystal, since a real one's defects can outnumber so few carriers. At 300 and 600 K so few carriers cross the gap that they aren't given.", "The remaining notes are on the crystal's structure and ground state.", "The crystal lies 6 meV per atom above another structure of this formula, a measured one (COD 9008211) in space group P2_1/c."]}, "run_times": {"this_property": ["r²SCAN single point (20 atoms, 24 k-points): 14 s on 4 vCPUs (AMD EPYC).", "r²SCAN single point (20 atoms, 84 k-points): 11 s on 16 vCPUs (AMD EPYC).", "r²SCAN single point with band energies, 3 runs (20 atoms, 24 k-points): from 8 s (bands at 30 k-points) to 17 s (bands at 85 k-points) on 16 vCPUs (AMD EPYC), summing to 34 s.", "r²SCAN+SOC single point with band energies, 8 runs (20 atoms, 24 k-points): from 42 s (bands at 43 k-points) to 4.3 min (bands at 185 k-points) on 16 vCPUs, summing to 20 min.", "BoltzTraP2, band interpolation and Boltzmann transport, 3 runs (20 atoms, 19 bands): from 19 s (865 irreducible k-points) to 44 s (1,144 irreducible k-points) on 4 vCPUs, summing to 85 s.", "BoltzTraP2, band interpolation and search for valleys (20 atoms, 19 bands, 408 irreducible k-points): 3 s on 4 vCPUs (Intel Xeon).", "Together these used 5.7 vCPU-hours."]}}